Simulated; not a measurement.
{"formula": "HfNbTe4", "space_group": "P-3m1", "property": "magnetic moments under pressure", "method": {"name": "r²SCAN+rVV10, from cells of slightly less and more volume with the shape and atoms relaxed, at 0 K", "program": "dft", "known_error": "In our tests of r²SCAN on three strongly magnetic metals, the net moment's fall with pressure was within 12% of the measured one in two of them, but three times too small in YFe₂, and in 29 crystals whose d ln m/d ln V was 1 or more, another meta-GGA found no magnetic order in half, and typically differed by a factor of two in the rest."}, "notes": ["Its molecules, chains or layers are only weakly bound to one another, so the modulus, and any slope per GPa, is rough.", "The values leave out spin–orbit coupling."], "caution": "Some of these results are doubtful; see the notes after them.", "structure": {"cell": {"a": 3.835, "c": 13.593}, "sites": [["Hf", "1a", 0, 0, 0], ["Nb", "1b", 0, 0, 0.5], ["Te", "2d", "1/3", "2/3", 0.1329], ["Te", "2d", "1/3", "2/3", 0.6292]], "relaxed_in": "r²SCAN+rVV10", "starting_structure": "a calculated one, made by putting other elements into a structure from the Materials Project or the Crystallography Open Database and relaxing it with the learned potential PET-OMat"}, "values": {"log_moment_slope_with_log_volume": null, "hydrostatic_bulk_modulus_GPa": 27.9}, "ground_state": {"method": "r²SCAN+rVV10", "program": "dft", "energy_above_hull_meV_per_atom": 41, "magnetic_order": "ferromagnetic", "kind_of_order_is_decided_in_this_method": false}, "notes_on_the_results": {"notes": ["With 2% less and more volume (steps of 0.02 in ln V), and the shape and atoms relaxed, in the same magnetic order, the pressure changes by +0.61 and −0.51 GPa, which is a bulk modulus of 27.9 GPa. Each 1% of volume changes a by 0.20% and c by 0.59%.", "The integral of the spin density's size, which is 0.14 μB per atom, changes by −5.45% when squeezed and by +2.98% when stretched. Those make no single slope, as where the spin state changes. The squeezed side alone gives a d ln m/d ln V of 2.73 and the stretched side 1.49, and neither counts as a result.", "The remaining notes are on the crystal's structure and ground state.", "The magnetic order is undecided, since the lowest states are too close to rank with confidence. DFT often gives a metal weak moments that the real one lacks, so this one's may not be real."]}, "run_times": {"this_property": ["r²SCAN+rVV10 relaxation in a fixed cell, 7 runs (6 atoms, 676 k-points, spin-polarised): from 11 s (2 steps) to 36 s (3 steps) on 16 vCPUs, summing to 2.5 min."]}}